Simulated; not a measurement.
{"formula": "ScAlCO", "space_group": "P6_3mc", "property": "Raman spectrum", "method": {"name": "harmonic modes at Γ, from force constants, Born charges and Raman tensors by perturbation theory in r²SCAN, with Placzek's formula for a powder's areas at 532 nm and 300 K, off resonance", "program": "The DFT code, with our own scripts for the modes, their symmetries and their areas", "known_error": "In our tests on 40 insulators, half of 110 measured Raman lines were met within 1.4%, and nine in ten within 7%; the line of largest area was the one that is measured strongest in 8 of 10 crystals (whose spectra we took from memory), and no efficiency was set against a measured one."}, "notes": ["Strongest means of largest area. Widths aren't calculated, and a narrow line may stand taller.", "Only a few kinds of bond are examined in naming a mode's motion, so it may also stretch others.", "Polar modes are given at their transverse frequencies, with only the Raman area that is scattered within about 15 cm⁻¹ of those. Their longitudinal and oblique waves scatter at other frequencies, and are left out of the lines, the total and the shares.", "The remaining notes are on the crystal's structure and ground state.", "The gap in r²SCAN is typically 20 to 30% too narrow, by our tests."], "caution": "Some of these results are doubtful; see the notes after them.", "structure": {"cell": {"a": 3.245, "c": 10.177}, "sites": [["Sc", "2b", "1/3", "2/3", 0], ["Al", "2a", 0, 0, 0.2167], ["C", "2b", "1/3", "2/3", 0.6381], ["O", "2a", 0, 0, 0.3932]], "relaxed_in": "r²SCAN", "starting_structure": "a calculated one from the Materials Project"}, "values": {"lines_allowed_by_symmetry": 10, "strongest_line_cm-1": 222, "strongest_line_percent_of_area": 32, "strongest_line_efficiency_1e-9_per_cm_per_sr": 400, "total_efficiency_1e-9_per_cm_per_sr": 1200, "lines": [{"frequency_cm-1": 128, "symmetry": "E2", "area_percent_of_strongest": 2, "kinetic_energy_and_motion": "Sc 68%, Al 16%"}, {"frequency_cm-1": 222, "symmetry": "E2", "area_percent_of_strongest": 100, "kinetic_energy_and_motion": "Al 62%, Sc 18%; shifts AlO groups"}, {"frequency_cm-1": 238, "symmetry": "E1", "area_percent_of_strongest": 13, "kinetic_energy_and_motion": "Sc 47%, Al 43%"}, {"frequency_cm-1": 345, "symmetry": "E2", "area_percent_of_strongest": 14, "kinetic_energy_and_motion": "O 84%; turns AlO groups"}, {"frequency_cm-1": 349, "symmetry": "E1", "area_percent_of_strongest": 6, "kinetic_energy_and_motion": "O 83%; turns AlO groups"}, {"frequency_cm-1": 411, "symmetry": "A1", "area_percent_of_strongest": 40, "kinetic_energy_and_motion": "Sc 52%, C 21%, O 19%"}, {"frequency_cm-1": 600, "symmetry": "E2", "area_percent_of_strongest": 71, "kinetic_energy_and_motion": "C 77%, Al 22%; stretches Al–C"}, {"frequency_cm-1": 600, "symmetry": "E1", "area_percent_of_strongest": 11, "kinetic_energy_and_motion": "C 77%, Al 21%; stretches Al–C"}, {"frequency_cm-1": 614, "symmetry": "A1", "area_percent_of_strongest": 18, "kinetic_energy_and_motion": "Al 52%, C 44%"}, {"frequency_cm-1": 694, "symmetry": "A1", "area_percent_of_strongest": 35, "kinetic_energy_and_motion": "O 64%, C 23%; stretches Al–O"}], "optical_modes_by_where_symmetry_allows_them": {"Raman": "4E2", "Raman and infrared": "3A1 + 3E1", "neither Raman nor infrared": "4B1"}, "mean_electronic_permittivity": 7.02}, "ground_state": {"method": "r²SCAN", "program": "dft", "energy_above_hull_meV_per_atom": 0, "magnetic_order": "none"}, "notes_on_the_results": {"notes": ["The line at 600 cm⁻¹ is 71% as strong as the strongest, so the calculation's error could make them change places.", "With a least direct gap of only 2.67 eV in r²SCAN, the Raman strengths are rough, and in our test a gap of 1.2 eV gave ZnO the wrong strongest line. They grow fast as a gap narrows, so any error in the gap shows in them, and a laser of 2.33 eV that is near the real gap, or above it, gives other strengths, by resonance.", "A separate calculation of its harmonic spectrum, by frozen waves, found no imaginary mode at its own wavevectors."]}, "run_times": {"this_property": ["r²SCAN DFPT Γ-point phonons, permittivity and Born charges with their ground state (8 atoms, 243 k-points, 576-point k-mesh for the density and further k-points of its own for the field's response): 21 s on 16 vCPUs (AMD EPYC).", "r²SCAN DFPT Raman tensors and χ⁽²⁾ with their ground state (8 atoms, 147 k-points, 980-point k-mesh for the density and further k-points of its own for the field's response): 32 s on 16 vCPUs (AMD EPYC).", "Together these used 14 vCPU-minutes."]}}